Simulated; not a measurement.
{"formula": "MgGeO3", "space_group": "C2/c", "property": "point defect", "of": {"defect": "Nd on Mg's site", "site": ["Mg", "4e", 0, 0.7305, 0.25]}, "method": {"name": "HSE06 supercell at one k-point, with the atoms held where r²SCAN left them after a search in PBEsol, and corrected for its size, with the 4f electrons of Nd held in the core, as many as Nd³⁺ has", "program": "VASP 6.6.1, with our DFT code for the band gap and the permittivities, and pydefect 0.10.1 for the correction", "known_error": "This sort of defect wasn't checked systematically, but donors' levels deeper than 0.1 eV were 0.3 eV from measured ones on average, and anion vacancies' 0.5 eV; any level at which the 4f shell of Nd gains or loses an electron is missing, and so is any charge that needs one."}, "notes": ["Charges from +1 to −1 were calculated, in a supercell of 80 atoms whose images lie 10.0 Å apart. There, at one mean-value k-point, away from Γ, VASP relaxed nine defect structures with PBEsol, and then, with r²SCAN, the best at each charge that the defect held. A relaxation stops, often at its first step in the second functional, once it is predicted to gain under 4 meV more in the first or 8 meV in the second, and that gain is counted. One that runs out of steps may have up to 50 meV left. The size correction (after Kumagai and Oba) uses a static permittivity of 7.5 to 9.0 by axis. Of two sites it is on the one that is lowest at a charge of +1, by 0.67 eV in PBEsol. Its other charges were started only there, and on another site its levels may differ.", "The 4f electrons of Nd are held in the core, so any band edge, level or trapping that they would bring is left out.", "Only the nearest neighbours are listed, so longer bonds may be left out.", "The remaining notes are on the crystal's structure and ground state.", "The gap in r²SCAN is typically 20 to 30% too narrow, by our tests."], "caution": "Some of these results are doubtful; see the notes after them.", "structure": {"cell": {"a": 9.604, "b": 8.931, "c": 5.163, "beta": 100.84}, "sites": [["Mg", "4e", 0, 0.0926, 0.25], ["Mg", "4e", 0, 0.7305, 0.25], ["Ge", "8f", 0.1997, 0.4052, 0.29], ["O", "8f", 0.116, 0.0904, 0.6309], ["O", "8f", 0.1172, 0.2566, 0.1182], ["O", "8f", 0.1389, 0.4302, 0.5981]], "relaxed_in": "r²SCAN", "starting_structure": "a measured one from the Crystallography Open Database"}, "values": {"host_band_gap_eV": 4.59, "stable_charges": [1, 0], "further_charges_may_be_stable": true, "transition_levels": [{"charges": "+1/0", "above_valence_band_eV": null, "below_conduction_band_eV": null}]}, "ground_state": {"method": "r²SCAN", "program": "our DFT code", "energy_above_hull_meV_per_atom": 0, "magnetic_order": "none"}, "notes_on_the_results": {"notes": ["VASP then ran HSE06 on two of the defect's structures and on the perfect cell, with the atoms held. Those are the states that were stable in r²SCAN or might become so, and the hybrid hasn't tested any other charge. The valence-band top is the perfect cell's highest level, moved by r²SCAN's step from its k-point to the true top, and the gap of 4.6 eV is HSE06's by our DFT code.", "As the Fermi level rises through the gap, the defect's charge goes from +1 to 0. (+1/0) isn't settled: at a charge of 0, the study in r²SCAN, with self-interaction taken out, traps its electron, and the hybrid binds it less than that study does, and by under 0.6 eV if at all, on a structure from that study. It isn't known whether the defect can turn negative.", "Counting from the valence-band top, the study from r²SCAN's energies, in the same gap, has (+1/0) at 3.97 eV. That study's energy at a charge of 0 isn't plain r²SCAN's, whose self-interaction tends to spread a carrier. The trapped electron's energy is taken from its orbital, as calculated in the same structure without that carrier. Not all of that study's levels are settled.", "At a charge of +1, it has 6 O at 2.28 to 2.40 Å, where Mg had 6 O at 2.02 to 2.20 Å, and lies 0.3 Å off the site.", "With self-interaction taken out, the study in r²SCAN traps an electron 0.62 eV from the conduction-band bottom, at a charge of 0. Methods can differ by half an eV or more on such a carrier, even on one structure.", "These further numbers aren't settled. A state at a charge of 0 isn't counted, since a carrier is bound less than in r²SCAN with its self-interaction taken out. If it is counted, then by HSE06's own states, at +1 and 0, (+1/0) lies 0.01 eV below the conduction-band bottom.", "No starting structure put a second electron into the first one's distortion, so a state with two may lie lower than any here, which would deepen its level or add one.", "HSE06 often makes so wide a gap too narrow, by a few tenths of an eV or, in the widest, by over 2 eV, so levels may lie further from one edge or both than is given, and one just inside the true gap may be missed."]}, "run_times": {"this_property": ["Our DFT code, r²SCAN single point (20 atoms, 48 k-points): 9 s on 4 vCPUs (AMD EPYC).", "Our DFT code, HSE06 single point with band energies (20 atoms, 30 k-points, bands at 1 k-point): 48 s on 16 vCPUs (AMD EPYC).", "Our DFT code, r²SCAN single point with band energies (20 atoms, 90 k-points, bands at 4 k-points): 15 s on 4 vCPUs (AMD EPYC).", "Our DFT code, r²SCAN DFPT Γ-point phonons, permittivity and Born charges with their ground state (20 atoms, 48 k-points, further k-points of its own for the field's response): 42 s on 16 vCPUs (AMD EPYC).", "pydefect, finite-size charge corrections, 16 runs: 2 to 3 s each on 4 vCPUs, summing to 36 s.", "Its runs, timed or not, include those on the perfect crystal, and the semilocal search for the defect's structures."]}}